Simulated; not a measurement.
{"formula": "FeNiPt", "space_group": "Cc", "property": "orbital make-up of the electronic states", "method": {"name": "r²SCAN, with Löwdin's projections of the states", "program": "our DFT code", "known_error": "In our tests on 61 crystals, our DFT code and VASP agreed within 0.05 eV on a centre and 1 point on a share nine times in ten, but another choice of orbitals often changes a share by 10 to 60% of itself, and typically moves a centre by 0.1 eV, or by 0.3 for an early metal's d and 0.7 for a metal's p."}, "notes": ["Our DFT code projects the states on free atoms' orbitals, made orthogonal by Löwdin's method, and our own script averages over energy, so counts and shares are approximate.", "A shell's centre is the mean energy of the middle 80% of its filled states, over all its element's atoms, and its marks are the means around their 10% and 90% points. Its count includes its share of the bonds, so a formally empty shell has one too.", "Energies are from the Fermi level, and states are counted down to −12 eV. A shell may have gaps between its marks, so its centre is a mean and needn't be a level. Weight in a distant band can pull a mark far out, and the centre too.", "Densities of states are of both spins, and are converged to about 5%, except beside narrow peaks and in dips. Those at the Fermi level are averaged over about 0.1 eV, so beside a steep edge they take in its tail.", "The rest of the states lies in shells that aren't named, such as most elements' outer s, or in no orbital, as between the atoms. Most metals' empty p shells aren't projected on, so their neighbours' counts and shares take in part of that weight.", "These states are calculated without spin–orbit coupling, which would split Pt 5d.", "The remaining notes are on the crystal's structure and ground state.", "r²SCAN puts the magnetic metals Cr, Fe and Co too low in energy beside many of their compounds, so one that has been made can seem unstable, most of all where that element is among its competing phases.", "r²SCAN can give a metal moments that are too large, or that the real one lacks, and can choose the wrong order."], "values": {"filled_shells": {"Fe 3d": {"electrons_per_atom": 6.5, "centre_eV": -3.48, "lower_mark_eV": -5.6, "upper_mark_eV": -1.0}, "Ni 3d": {"electrons_per_atom": 8.8, "centre_eV": -1.89, "lower_mark_eV": -4.1, "upper_mark_eV": -0.6}, "Pt 5d": {"electrons_per_atom": 9.1, "centre_eV": -3.92, "lower_mark_eV": -6.0, "upper_mark_eV": -1.1}}, "states_at_the_fermi_level_per_eV_per_atom": 0.68, "mean_states_per_eV_per_atom_in_ranges_from_the_fermi_level": {"−1.5 to 0 eV": 1.43, "−0.3 to 0 eV": 0.9, "0 to 0.3 eV": 0.67, "0 to 1.5 eV": 0.86}, "shares_at_the_fermi_level_percent": {"Ni 3d": 38, "Fe 3d": 29, "Pt 5d": 16, "the rest": 18}, "states_at_the_fermi_level_per_eV_per_atom_of_its_element": {"Fe 3d": 0.59, "Ni 3d": 0.77, "Pt 5d": 0.32}}, "structure": {"cell": {"a": 7.785, "b": 4.572, "c": 5.207, "beta": 123.77}, "sites": [["Fe", "4a", 0, 0.0996, 0], ["Ni", "4a", 0.172, 0.4046, 0.4979], ["Pt", "4a", 0.3363, 0.0979, 0.9954]], "relaxed_in": "r²SCAN", "starting_structure": "a calculated one from the Alexandria database"}, "ground_state": {"method": "r²SCAN", "program": "our DFT code", "energy_above_hull_meV_per_atom": 81, "magnetic_order": "ferromagnetic"}, "notes_on_the_results": {"notes": ["Within 1.5 eV of the Fermi level the density of states, per eV and atom and averaged over about 0.1 eV, is highest (2.08) at −1.15 eV. Within 1.5 eV of the Fermi level it is lowest (0.54) at +0.40 eV."]}, "run_times": {"this_property": ["Our DFT code, r²SCAN single point with density of states (6 atoms, 10×10×10 k-mesh, 19×19×19 k-mesh for the density of states, spin-polarised): 6.4 min on 16 vCPUs (Intel Xeon)."]}}